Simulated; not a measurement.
{"formula": "CaNi2GeSi", "space_group": "I4mm", "property": "band gap", "method": {"name": "HSE06, without phonons or spin–orbit coupling", "program": "dft", "known_error": "In our tests HSE06 closed several narrow gaps, of up to 0.3 eV, and an optical one of 0.75 eV. A zero can also be false where the real crystal has a lower symmetry."}, "structure": {"cell": {"a": 3.996, "c": 9.844}, "sites": [["Ca", "2a", 0, 0, 0], ["Ni", "4b", 0, 0.5, 0.2451], ["Ge", "2a", 0, 0, 0.372], ["Si", "2a", 0, 0, 0.6341]], "relaxed_in": "r²SCAN", "starting_structure": "a calculated one from the Open Quantum Materials Database"}, "values": {"band_gap_eV": 0.0}, "ground_state": {"method": "r²SCAN", "program": "dft", "energy_above_hull_meV_per_atom": 14, "band_gap_eV": 0.0, "magnetic_order": "none"}, "run_times": {"this_property": ["HSE06 single point with band energies (5 atoms, 243 k-points, bands at 8 k-points): 20 s on 16 vCPUs (AMD EPYC)."]}}